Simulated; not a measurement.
{"material": "TaB on SiGe(001)", "family": "metallic compounds on silicon and germanium", "design": {"semiconductor": "SiGe", "face": "(001)", "contact": "TaB"}, "name": "TaB on SiGe(001)", "semiconductor": "SiGe", "semiconductor_face": "(001)", "contact": "TaB", "contact_structure": "relaxed from COD 2310099", "contact_space_group": "Cmcm", "spin": "none, so any magnetic order is left out", "terminating_element": null, "segregated_element": null, "method": "Periodic cells of alternating semiconductor and contact, each with two interfaces and its own orientation of the contact, which takes the strain. The learned potential PET-MAD chose each cell's endings and arrangement. Our DFT code then relaxed all but the semiconductor's middle in r²SCAN (PAW, 480 eV). A barrier joins r²SCAN's Fermi level to the bulk's HSE06 band edges through the electrostatic potential in that middle, with spin–orbit coupling in the valence edge. It and the interface energy are means of the cell's two interfaces. The interface energy is against the bulk semiconductor and the strained contact, whose strain energy is the learned potential's, at the chemical potentials given, which are in the middle of any range that is left free, and against the pure element for any added atoms. That with no reservoir has each cell at the potentials that favour it least, of those that the two crystals allow. A relaxation has settled once its forces are under 0.12 eV/Å and the next step promises under 0.03 eV, or once they are under 0.35 eV/Å and two steps have gained under 0.03 eV.", "check_against_measurements": {"summary": "This method failed its comparison with measurements on such contacts. Against published barriers of 12 compound contacts on Si and Ge, half of them sputtered nitrides and most with one reading, it was 0.30 eV off (root mean square). The difference between two contacts was 0.36 eV off, which is worse than the 0.26 eV of predicting none, and had the right sign in only 7 of 18 pairs that differ by 0.2 eV or more. Three of the nitrides, including the worst miss, had an amorphous layer at the interface, which the calculation lacks, but it fails without them too. SiGe and interface energies are unchecked. So these values are this method's, and aren't known to be a real contact's.", "properties": {}}, "notes": ["every interface is clean and at 0 K; the search lets the outer 3 to 4 Å of each crystal mix, which for a reactive metal can take up most or all of the contact, as that may be only 11 Å thick", "the search is short and can miss the lowest arrangement, and the barriers have no image lowering or band bending", "the k-mesh is shifted to leave out the zone's centre, so states at a band's very edge aren't sampled; a negative barrier means that the Fermi level lies in the band, and its size is rough", "VASP supplied the band edges' small steps from the k-mesh to the true extrema, and the spin–orbit shift", "SiGe is an ordered crystal, which stands for the alloy with equal parts"], "electron_barrier_eV": 0.57, "hole_barrier_eV": 0.46, "hse06_band_gap_eV": 1.03, "interface_energy_J_per_m2": 1.9, "interface_energy_with_no_reservoir_J_per_m2": 2.83, "values_are": "means over the cells", "cells_without_a_result": 0, "barrier_standard_error_eV": 0.08, "barrier_standard_error_is": "from the 0.14 eV by which such a contact's cells usually scatter", "chemical_potentials_against_the_elements_eV": {"Si": 0.01, "Ge": 0.01, "Ta": -0.88, "B": -0.88}, "cells": [{"contact_face": "(110)", "contact_strains_percent": [5.5, -0.5], "area_angstrom2": 92.2, "formula": "B48Ge49Si55Ta60", "electron_barrier_eV": 0.49, "hole_barrier_eV": 0.54, "interface_energy_J_per_m2": 1.82, "rough_electron_barriers_at_the_semiconductors_upper_and_lower_faces_from_the_field_in_its_middle_eV": [0.44, 0.55], "k_mesh": [4, 2, 1], "largest_force_eV_per_angstrom": 0.034, "relaxation_settled": true, "thickest_mixed_layer_angstrom": 0.0, "contact_atoms": 108, "contact_atoms_over_3.6_angstrom_from_the_semiconductors": 76, "structure_from_the_learned_potential": {"lattice_angstrom": [[7.841, 0.0, 0.0], [0.0, 11.762, 0.0], [3.752, 2.159, 37.428]], "species": ["Ta", "Ta", "Ta", "Ta", "Ta", "Ta", "B", "B", "B", "B", "B", "B", "B", "B", "B", "B", "B", "B", "Ta", "Ta", "Ta", "Ta", "Ta", "Ta", "Ta", "Ta", "Ta", "Ta", "Ta", "Ta", "Si", "Si", "Si", "Si", "Si", "Si", "Ge", "Ge", "Ge", "Ge", "Ge", "Ge", "Si", "Si", "Si", "Si", "Si", "Si", "Ge", "Ge", "Ge", "Ge", "Ge", "Ge", "Si", "Si", "Si", "Si", "Si", "Si", "Ge", "Ge", "Ge", "Ge", "Ge", "Ge", "Si", "Si", "Si", "Si", "Si", "Si", "Ge", "Ge", "Ge", "Ge", "Ge", "Ge", "Si", "Si", "Si", "Si", "Si", "Si", "Ge", "Ge", "Ge", "Ge", "Ge", "Ge", "Si", "Si", "Si", "Si", "Si", "Si", "Ge", "Ge", "Ge", "Ge", "Ge", "Ge", "Si", "Si", "Si", "Si", "Si", "Si", "Ge", "Ge", "Ge", "Ge", "Ge", "Ge", "Si", "Si", "Si", "Si", "Si", "Si", "Ge", "Ge", "Ge", "Ge", "Ge", "Ge", "Si", "Si", "Si", "Si", "Si", "Si", "Ge", "Si", "Ta", "Ta", "Ta", "Ta", "Ta", "Ta", "Ta", "Ta", "Ta", "Ta", "Ta", "Ta", "B", "B", "B", "B", "B", "B", "B", "B", "B", "B", "B", "B", "Ta", "Ta", "Ta", "Ta", "Ta", "Ta", "Ta", "Ta", "Ta", "Ta", "Ta", "Ta", "B", "B", "B", "B", "B", "B", "B", "B", "B", "B", "B", "B", "Ta", "Ta", "Ta", "Ta", "Ta", "Ta", "Ta", "Ta", "Ta", "Ta", "Ta", "Ta", "B", "B", "B", "B", "B", "B", "B", "B", "B", "B", "B", "B", "Ta", "Ta", "Ta", "Ta", "Ta", "Ta"], "cartesian_positions_angstrom": [[1.306, 6.886, -15.783], [3.938, 4.913, -15.778], [3.912, 10.81, -15.781], [6.527, 8.851, -15.778], [6.54, 2.956, -15.762], [1.295, 1.011, -15.758], [2.573, 8.828, -14.922], [7.778, 10.789, -14.911], [5.176, 6.868, -14.904], [7.795, 4.879, -14.886], [5.168, 0.94, -14.876], [2.588, 2.883, -14.864], [3.337, 6.915, -14.548], [0.73, 8.927, -14.548], [5.974, 4.942, -14.506], [5.93, 10.887, -14.51], [3.32, 1.067, -14.489], [0.739, 2.997, -14.48], [1.987, 4.904, -13.671], [7.188, 6.882, -13.682], [1.964, 10.832, -13.664], [4.581, 8.838, -13.674], [4.628, 2.944, -13.641], [7.168, 1.017, -13.636], [1.954, 7.837, -12.872], [7.173, 9.799, -12.842], [4.587, 5.876, -12.84], [7.235, 3.929, -12.786], [4.532, 11.753, -12.786], [1.96, 1.959, -12.756], [3.369, 3.985, -11.6], [0.551, 11.696, -11.599], [2.799, 9.963, -11.42], [1.129, 5.713, -11.415], [3.943, 7.822, -11.243], [-0.003, 7.863, -11.226], [6.57, 5.809, -11.036], [5.2, 9.878, -11.03], [7.771, 2.195, -10.705], [3.991, 1.723, -10.705], [3.888, 5.816, -9.953], [0.036, 9.878, -9.947], [1.961, 1.964, -9.269], [5.882, 1.962, -9.195], [1.725, 5.837, -9.057], [2.199, 9.853, -9.057], [5.917, 5.836, -8.784], [5.844, 9.856, -8.779], [1.978, 0.068, -7.719], [1.945, 3.861, -7.72], [1.963, 7.844, -7.702], [5.907, 3.799, -7.605], [5.856, 0.129, -7.6], [5.883, 7.844, -7.509], [3.886, 0.044, -6.246], [3.9, 3.903, -6.272], [3.876, 7.823, -6.225], [0.023, 0.019, -6.27], [0.032, 3.879, -6.248], [0.046, 7.862, -6.225], [3.921, 1.96, -4.852], [3.921, 5.881, -4.852], [3.921, 9.802, -4.852], [0.0, 1.96, -4.852], [0.0, 5.881, -4.852], [0.0, 9.802, -4.852], [5.881, 9.802, -3.465], [5.881, 1.96, -3.465], [5.881, 5.881, -3.465], [1.96, 9.802, -3.465], [1.96, 1.96, -3.465], [1.96, 5.881, -3.465], [5.881, 0.0, -2.079], [5.881, 3.921, -2.079], [5.881, 7.841, -2.079], [1.96, 0.0, -2.079], [1.96, 3.921, -2.079], [1.96, 7.841, -2.079], [0.0, 7.841, -0.693], [0.0, 0.0, -0.693], [0.0, 3.921, -0.693], [3.921, 7.841, -0.693], [3.921, 0.0, -0.693], [3.921, 3.921, -0.693], [0.0, 9.802, 0.693], [0.0, 1.96, 0.693], [0.0, 5.881, 0.693], [3.921, 9.802, 0.693], [3.921, 1.96, 0.693], [3.921, 5.881, 0.693], [1.96, 5.881, 2.079], [1.96, 9.802, 2.079], [1.96, 1.96, 2.079], [5.881, 5.881, 2.079], [5.881, 9.802, 2.079], [5.881, 1.96, 2.079], [1.96, 7.841, 3.465], [1.96, 0.0, 3.465], [1.96, 3.921, 3.465], [5.881, 7.841, 3.465], [5.881, 0.0, 3.465], [5.881, 3.921, 3.465], [3.921, 3.921, 4.852], [3.921, 7.841, 4.852], [3.921, 0.0, 4.852], [7.841, 3.921, 4.852], [7.841, 7.841, 4.852], [7.841, 0.0, 4.852], [4.09, 5.833, 6.232], [3.933, 9.844, 6.221], [3.748, 1.934, 6.338], [7.944, 5.85, 6.147], [7.796, 9.831, 6.229], [7.801, 1.994, 6.339], [2.065, 5.655, 7.45], [1.95, 9.908, 7.555], [5.756, 1.853, 7.623], [5.859, 9.983, 7.657], [6.112, 5.895, 7.628], [1.781, 2.089, 7.988], [1.938, 7.73, 8.408], [5.889, 7.941, 8.832], [6.378, 11.802, 9.196], [1.807, 4.157, 9.312], [5.028, 2.898, 9.677], [2.225, 10.713, 9.792], [6.511, 5.231, 9.87], [3.766, 7.476, 9.944], [1.724, 1.325, 10.331], [7.351, 3.014, 10.406], [4.174, 5.183, 10.395], [4.475, 11.001, 10.54], [7.204, 9.041, 10.547], [1.382, 7.263, 10.628], [3.1, 3.189, 11.643], [0.435, 11.098, 11.671], [0.503, 5.116, 11.672], [5.734, 7.102, 11.693], [5.704, 1.24, 11.712], [3.081, 9.12, 11.801], [5.707, 4.164, 12.531], [3.077, 0.276, 12.57], [3.073, 6.175, 12.565], [0.476, 2.175, 12.579], [5.682, 10.025, 12.634], [0.449, 8.107, 12.743], [1.736, 4.1, 13.392], [4.334, 2.152, 13.4], [1.685, 10.048, 13.425], [6.96, 6.061, 13.411], [6.935, 0.188, 13.424], [4.349, 8.027, 13.437], [2.502, 2.276, 13.788], [7.72, 4.21, 13.79], [5.107, 6.155, 13.799], [5.095, 0.304, 13.816], [7.714, 10.157, 13.824], [2.512, 8.117, 13.863], [3.76, 4.174, 14.655], [6.362, 2.218, 14.675], [1.142, 6.115, 14.691], [1.134, 0.266, 14.694], [3.736, 10.06, 14.707], [6.349, 8.078, 14.717], [6.354, 5.129, 15.572], [6.343, 11.027, 15.593], [3.743, 7.086, 15.593], [1.126, 3.178, 15.57], [3.733, 1.226, 15.574], [1.123, 9.074, 15.602], [4.995, 3.125, 16.459], [4.986, 9.006, 16.482], [2.39, 5.071, 16.467], [7.604, 1.17, 16.466], [2.374, 10.979, 16.475], [7.611, 7.026, 16.481], [5.762, 1.292, 16.843], [5.77, 7.141, 16.862], [3.154, 3.249, 16.836], [0.536, 11.093, 16.852], [3.153, 9.113, 16.862], [0.539, 5.194, 16.849], [4.407, 11.034, 17.726], [4.418, 5.146, 17.728], [1.797, 1.236, 17.724], [7.023, 9.065, 17.728], [1.802, 7.102, 17.73], [7.027, 3.192, 17.724], [7.012, 6.101, 18.623], [7.005, 0.234, 18.612], [4.397, 8.065, 18.623], [1.782, 4.146, 18.616], [4.392, 2.194, 18.611], [1.78, 10.031, 18.617], [5.658, 4.09, 19.503], [5.651, 9.981, 19.492], [3.048, 6.048, 19.502], [0.424, 2.139, 19.493], [3.036, 0.182, 19.492], [0.43, 8.013, 19.496], [6.421, 2.262, 19.874], [6.433, 8.126, 19.874], [3.816, 4.214, 19.876], [1.195, 0.3, 19.871], [3.811, 10.098, 19.87], [1.209, 6.163, 19.875], [5.067, 0.25, 20.747], [5.079, 6.111, 20.777], [2.451, 2.205, 20.756], [7.682, 10.043, 20.746], [2.459, 8.076, 20.766], [7.688, 4.156, 20.77]]}, "structure_relaxed_in_r2scan": {"lattice_angstrom": [[7.841, 0.0, 0.0], [0.0, 11.762, 0.0], [3.767, 2.115, 37.425]], "species": ["Ta", "Ta", "Ta", "Ta", "Ta", "Ta", "B", "B", "B", "B", "B", "B", "B", "B", "B", "B", "B", "B", "Ta", "Ta", "Ta", "Ta", "Ta", "Ta", "Ta", "Ta", "Ta", "Ta", "Ta", "Ta", "Si", "Si", "Si", "Si", "Si", "Si", "Ge", "Ge", "Ge", "Ge", "Ge", "Ge", "Si", "Si", "Si", "Si", "Si", "Si", "Ge", "Ge", "Ge", "Ge", "Ge", "Ge", "Si", "Si", "Si", "Si", "Si", "Si", "Ge", "Ge", "Ge", "Ge", "Ge", "Ge", "Si", "Si", "Si", "Si", "Si", "Si", "Ge", "Ge", "Ge", "Ge", "Ge", "Ge", "Si", "Si", "Si", "Si", "Si", "Si", "Ge", "Ge", "Ge", "Ge", "Ge", "Ge", "Si", "Si", "Si", "Si", "Si", "Si", "Ge", "Ge", "Ge", "Ge", "Ge", "Ge", "Si", "Si", "Si", "Si", "Si", "Si", "Ge", "Ge", "Ge", "Ge", "Ge", "Ge", "Si", "Si", "Si", "Si", "Si", "Si", "Ge", "Ge", "Ge", "Ge", "Ge", "Ge", "Si", "Si", "Si", "Si", "Si", "Si", "Ge", "Si", "Ta", "Ta", "Ta", "Ta", "Ta", "Ta", "Ta", "Ta", "Ta", "Ta", "Ta", "Ta", "B", "B", "B", "B", "B", "B", "B", "B", "B", "B", "B", "B", "Ta", "Ta", "Ta", "Ta", "Ta", "Ta", "Ta", "Ta", "Ta", "Ta", "Ta", "Ta", "B", "B", "B", "B", "B", "B", "B", "B", "B", "B", "B", "B", "Ta", "Ta", "Ta", "Ta", "Ta", "Ta", "Ta", "Ta", "Ta", "Ta", "Ta", "Ta", "B", "B", "B", "B", "B", "B", "B", "B", "B", "B", "B", "B", "Ta", "Ta", "Ta", "Ta", "Ta", "Ta"], "cartesian_positions_angstrom": [[1.312, 6.885, -15.8], [3.939, 4.915, -15.78], [3.913, 10.816, -15.788], [6.53, 8.85, -15.778], [6.539, 2.954, -15.77], [1.304, 1.015, -15.766], [2.56, 8.837, -14.94], [7.774, 10.798, -14.92], [5.162, 6.884, -14.921], [7.784, 4.881, -14.896], [5.17, 0.935, -14.888], [2.578, 2.885, -14.875], [3.342, 6.916, -14.557], [0.746, 8.934, -14.56], [5.983, 4.937, -14.516], [5.947, 10.906, -14.532], [3.336, 1.069, -14.499], [0.747, 3.0, -14.489], [1.97, 4.91, -13.665], [7.183, 6.897, -13.721], [1.982, 10.849, -13.659], [4.592, 8.864, -13.711], [4.642, 2.953, -13.696], [7.184, 1.056, -13.669], [1.954, 7.844, -12.887], [7.185, 9.823, -12.851], [4.596, 5.866, -12.856], [7.236, 3.919, -12.773], [4.554, 11.741, -12.776], [1.983, 1.959, -12.746], [3.404, 3.982, -11.63], [0.535, 11.697, -11.616], [2.823, 9.95, -11.423], [1.1, 5.742, -11.412], [3.948, 7.802, -11.29], [-0.017, 7.891, -11.265], [6.547, 5.82, -11.072], [5.224, 9.87, -11.057], [7.811, 2.173, -10.66], [3.944, 1.743, -10.652], [3.879, 5.813, -9.951], [0.052, 9.869, -9.933], [1.958, 1.956, -9.178], [5.881, 1.958, -9.186], [1.71, 5.826, -9.063], [2.23, 9.861, -9.058], [5.915, 5.84, -8.8], [5.852, 9.837, -8.788], [1.959, 0.046, -7.681], [1.953, 3.872, -7.688], [1.964, 7.843, -7.728], [5.923, 3.809, -7.607], [5.832, 0.112, -7.604], [5.884, 7.836, -7.511], [3.88, 0.039, -6.234], [3.916, 3.91, -6.262], [3.875, 7.816, -6.233], [-0.002, 0.01, -6.26], [0.036, 3.882, -6.235], [0.051, 7.865, -6.232], [3.921, 1.96, -4.852], [3.921, 5.881, -4.852], [3.921, 9.802, -4.852], [0.0, 1.96, -4.852], [0.0, 5.881, -4.852], [0.0, 9.802, -4.852], [5.881, 9.802, -3.465], [5.881, 1.96, -3.465], [5.881, 5.881, -3.465], [1.96, 9.802, -3.465], [1.96, 1.96, -3.465], [1.96, 5.881, -3.465], [5.881, 0.0, -2.079], [5.881, 3.921, -2.079], [5.881, 7.841, -2.079], [1.96, 0.0, -2.079], [1.96, 3.921, -2.079], [1.96, 7.841, -2.079], [0.0, 7.841, -0.693], [0.0, 0.0, -0.693], [0.0, 3.921, -0.693], [3.921, 7.841, -0.693], [3.921, 0.0, -0.693], [3.921, 3.921, -0.693], [0.0, 9.802, 0.693], [0.0, 1.96, 0.693], [0.0, 5.881, 0.693], [3.921, 9.802, 0.693], [3.921, 1.96, 0.693], [3.921, 5.881, 0.693], [1.96, 5.881, 2.079], [1.96, 9.802, 2.079], [1.96, 1.96, 2.079], [5.881, 5.881, 2.079], [5.881, 9.802, 2.079], [5.881, 1.96, 2.079], [1.96, 7.841, 3.465], [1.96, 0.0, 3.465], [1.96, 3.921, 3.465], [5.881, 7.841, 3.465], [5.881, 0.0, 3.465], [5.881, 3.921, 3.465], [3.921, 3.921, 4.852], [3.921, 7.841, 4.852], [3.921, 0.0, 4.852], [7.841, 3.921, 4.852], [7.841, 7.841, 4.852], [7.841, 0.0, 4.852], [4.084, 5.835, 6.231], [3.96, 9.846, 6.219], [3.684, 1.955, 6.322], [7.945, 5.851, 6.16], [7.802, 9.834, 6.25], [7.78, 1.998, 6.329], [2.075, 5.698, 7.467], [1.984, 9.941, 7.539], [5.698, 1.854, 7.557], [5.862, 9.992, 7.688], [6.101, 5.902, 7.633], [1.733, 2.101, 8.002], [1.944, 7.783, 8.413], [5.85, 7.932, 8.847], [6.324, 11.856, 9.194], [1.806, 4.186, 9.311], [5.076, 2.836, 9.666], [2.22, 10.726, 9.793], [6.481, 5.201, 9.859], [3.743, 7.469, 9.985], [1.725, 1.323, 10.343], [7.391, 2.962, 10.421], [4.192, 5.178, 10.435], [4.473, 10.997, 10.573], [7.215, 9.076, 10.552], [1.317, 7.247, 10.588], [3.126, 3.174, 11.614], [0.469, 11.075, 11.693], [0.517, 5.092, 11.65], [5.754, 7.126, 11.675], [5.726, 1.219, 11.696], [3.059, 9.138, 11.798], [5.728, 4.152, 12.547], [3.094, 0.272, 12.591], [3.083, 6.171, 12.563], [0.509, 2.147, 12.588], [5.688, 10.022, 12.636], [0.459, 8.092, 12.743], [1.75, 4.092, 13.397], [4.351, 2.155, 13.398], [1.689, 10.033, 13.457], [6.968, 6.062, 13.418], [6.941, 0.196, 13.431], [4.351, 8.032, 13.433], [2.539, 2.284, 13.794], [7.76, 4.205, 13.799], [5.139, 6.151, 13.799], [5.12, 0.31, 13.827], [7.738, 10.138, 13.848], [2.53, 8.117, 13.869], [3.78, 4.18, 14.653], [6.38, 2.222, 14.672], [1.155, 6.121, 14.688], [1.148, 0.266, 14.701], [3.75, 10.064, 14.711], [6.36, 8.079, 14.719], [6.375, 5.118, 15.58], [6.362, 11.017, 15.604], [3.764, 7.079, 15.59], [1.146, 3.166, 15.575], [3.754, 1.221, 15.577], [1.142, 9.052, 15.618], [5.002, 3.124, 16.453], [4.988, 9.014, 16.471], [2.399, 5.067, 16.459], [7.609, 1.166, 16.463], [2.377, 10.971, 16.474], [7.62, 7.031, 16.472], [5.785, 1.268, 16.844], [5.8, 7.111, 16.867], [3.18, 3.231, 16.835], [0.56, 11.063, 16.858], [3.179, 9.088, 16.866], [0.57, 5.173, 16.846], [4.415, 11.025, 17.72], [4.432, 5.134, 17.72], [1.808, 1.222, 17.719], [7.03, 9.052, 17.724], [1.816, 7.088, 17.723], [7.038, 3.176, 17.713], [7.035, 6.076, 18.62], [7.024, 0.21, 18.612], [4.418, 8.043, 18.619], [1.804, 4.12, 18.611], [4.412, 2.17, 18.608], [1.8, 10.006, 18.623], [5.668, 4.077, 19.494], [5.65, 9.979, 19.478], [3.06, 6.038, 19.493], [0.432, 2.124, 19.483], [3.04, 0.173, 19.485], [0.433, 8.002, 19.483], [6.444, 2.222, 19.87], [6.459, 8.081, 19.873], [3.842, 4.178, 19.871], [1.219, 0.268, 19.867], [3.839, 10.07, 19.867], [1.238, 6.128, 19.872], [5.085, 0.232, 20.732], [5.098, 6.087, 20.769], [2.472, 2.178, 20.738], [7.688, 10.014, 20.732], [2.469, 8.045, 20.748], [7.705, 4.123, 20.753]]}}, {"contact_face": "(110)", "contact_strains_percent": [6.6, -1.6], "area_angstrom2": 76.9, "formula": "B40Ge45Si45Ta50", "electron_barrier_eV": 0.61, "hole_barrier_eV": 0.42, "interface_energy_J_per_m2": 1.84, "k_mesh": [6, 2, 1], "largest_force_eV_per_angstrom": 0.06, "relaxation_settled": true, "thickest_mixed_layer_angstrom": 0.0, "contact_atoms": 90, "contact_atoms_over_3.6_angstrom_from_the_semiconductors": 66, "structure_from_the_learned_potential": {"lattice_angstrom": [[3.921, 3.921, 0.0], [-11.762, 7.841, 0.0], [2.361, -0.233, 38.607]], "species": ["Ta", "Ta", "Ta", "Ta", "Ta", "B", "B", "B", "B", "B", "B", "B", "B", "B", "B", "Ta", "Ta", "Ta", "Ta", "Ta", "Ta", "Ta", "Ta", "Ta", "Ta", "Si", "Si", "Si", "Ge", "Si", "Ge", "Ge", "Ge", "Ge", "Ge", "Si", "Si", "Si", "Si", "Si", "Ge", "Ge", "Ge", "Ge", "Ge", "Si", "Si", "Si", "Si", "Si", "Ge", "Ge", "Ge", "Ge", "Ge", "Si", "Si", "Si", "Si", "Si", "Ge", "Ge", "Ge", "Ge", "Ge", "Si", "Si", "Si", "Si", "Si", "Ge", "Ge", "Ge", "Ge", "Ge", "Si", "Si", "Si", "Si", "Si", "Ge", "Ge", "Ge", "Ge", "Ge", "Si", "Si", "Si", "Si", "Si", "Ge", "Ge", "Ge", "Ge", "Ge", "Si", "Si", "Si", "Si", "Si", "Ge", "Ge", "Ge", "Ge", "Ge", "Si", "Si", "Si", "Si", "Si", "Ge", "Ge", "Ge", "Si", "Ge", "Ta", "Ta", "Ta", "Ta", "Ta", "Ta", "Ta", "Ta", "Ta", "Ta", "B", "B", "B", "B", "B", "B", "B", "B", "B", "B", "Ta", "Ta", "Ta", "Ta", "Ta", "Ta", "Ta", "Ta", "Ta", "Ta", "B", "B", "B", "B", "B", "B", "B", "B", "B", "B", "Ta", "Ta", "Ta", "Ta", "Ta", "Ta", "Ta", "Ta", "Ta", "Ta", "B", "B", "B", "B", "B", "B", "B", "B", "B", "B", "Ta", "Ta", "Ta", "Ta", "Ta"], "cartesian_positions_angstrom": [[-0.359, 4.85, -15.837], [2.768, 4.065, -15.837], [-3.508, 5.64, -15.801], [-9.785, 7.197, -15.81], [-6.657, 6.422, -15.772], [-3.921, 3.214, -14.954], [-0.767, 2.41, -14.951], [-9.422, 9.464, -14.944], [-6.285, 8.723, -14.914], [-3.157, 7.928, -14.894], [-2.45, 1.784, -14.565], [-7.998, 8.098, -14.547], [0.645, 1.019, -14.554], [-1.695, 6.491, -14.534], [-4.824, 7.259, -14.514], [-7.636, 10.36, -13.738], [-2.085, 4.062, -13.727], [1.046, 3.285, -13.734], [-5.25, 4.834, -13.689], [-4.496, 9.548, -13.569], [-0.126, 5.976, -12.9], [-6.456, 7.59, -12.839], [-9.603, 8.337, -12.852], [-0.923, 1.318, -12.842], [-3.301, 6.782, -12.796], [-3.587, 4.273, -11.686], [-0.556, 3.726, -11.638], [-6.536, 9.977, -11.502], [2.576, 2.869, -11.508], [-6.476, 5.283, -11.458], [-4.711, 8.15, -10.938], [-8.233, 7.162, -10.892], [-0.231, 1.716, -10.312], [0.025, 5.886, -10.292], [-3.604, 5.958, -10.086], [1.897, 2.055, -9.267], [-5.749, 9.85, -9.249], [-5.766, 5.766, -9.142], [-2.032, 1.915, -8.851], [-1.748, 5.904, -8.754], [-5.928, 7.835, -7.787], [-9.795, 7.894, -7.783], [1.921, 3.838, -7.604], [-5.851, 3.987, -7.534], [-1.94, 3.888, -7.515], [0.019, -0.007, -6.294], [-3.979, 7.847, -6.28], [-7.854, 7.853, -6.312], [0.017, 3.895, -6.184], [-3.907, 3.94, -6.177], [0.0, 1.96, -4.852], [-7.841, 5.881, -4.852], [-7.841, 9.802, -4.852], [0.0, 5.881, -4.852], [-3.921, 5.881, -4.852], [-5.881, 9.802, -3.465], [-1.96, 5.881, -3.465], [-5.881, 5.881, -3.465], [1.96, 1.96, -3.465], [-1.96, 1.96, -3.465], [-9.802, 7.841, -2.079], [-5.881, 3.921, -2.079], [-5.881, 7.841, -2.079], [1.96, 3.921, -2.079], [-1.96, 3.921, -2.079], [-3.921, 7.841, -0.693], [0.0, 3.921, -0.693], [-3.921, 3.921, -0.693], [-7.841, 7.841, -0.693], [0.0, 0.0, -0.693], [-7.841, 5.881, 0.693], [0.0, 5.881, 0.693], [-3.921, 5.881, 0.693], [-7.841, 9.802, 0.693], [0.0, 1.96, 0.693], [-1.96, 5.881, 2.079], [1.96, 1.96, 2.079], [-1.96, 1.96, 2.079], [-5.881, 5.881, 2.079], [-5.881, 9.802, 2.079], [-5.881, 3.921, 3.465], [1.96, 3.921, 3.465], [-1.96, 3.921, 3.465], [-5.881, 7.841, 3.465], [-9.802, 7.841, 3.465], [0.0, 3.921, 4.852], [-7.841, 7.841, 4.852], [0.0, 0.0, 4.852], [-3.921, 3.921, 4.852], [-3.921, 7.841, 4.852], [0.012, 5.902, 6.195], [-7.796, 9.793, 6.267], [-0.037, 1.948, 6.176], [-3.927, 5.889, 6.291], [-7.827, 5.867, 6.309], [-9.849, 9.76, 7.516], [-1.971, 1.997, 7.578], [-1.903, 5.97, 7.603], [-5.852, 9.772, 7.771], [-5.88, 5.829, 7.774], [1.782, 3.873, 8.808], [-1.89, 4.007, 8.889], [-9.972, 7.932, 9.032], [-6.007, 7.778, 9.211], [-5.765, 3.85, 9.225], [3.642, 3.721, 10.182], [-0.012, 3.935, 10.353], [-3.688, 4.231, 10.4], [-7.414, 6.797, 11.053], [-7.016, 9.538, 11.107], [-9.218, 8.54, 11.414], [-2.587, 7.025, 11.532], [-3.25, 2.169, 11.518], [-5.22, 7.788, 11.535], [-0.43, 1.715, 11.537], [-8.432, 10.952, 12.833], [-6.056, 5.49, 12.849], [-2.946, 4.661, 12.853], [-9.186, 6.217, 12.864], [0.162, 3.9, 12.929], [-7.229, 8.191, 13.614], [-0.986, 6.613, 13.731], [-10.431, 8.992, 13.725], [-1.803, 1.916, 13.767], [-4.09, 7.377, 13.768], [-4.529, 4.96, 14.561], [-6.905, 10.478, 14.551], [1.724, 3.398, 14.574], [-7.65, 5.715, 14.576], [-1.427, 4.186, 14.592], [-8.582, 9.802, 14.923], [-6.218, 4.348, 14.955], [-5.441, 9.014, 14.946], [-3.114, 3.564, 14.968], [0.028, 2.76, 14.989], [-8.992, 7.396, 15.803], [-5.859, 6.616, 15.832], [-0.381, 0.333, 15.835], [-2.727, 5.831, 15.851], [0.394, 5.045, 15.863], [1.576, 2.279, 16.723], [-7.049, 9.333, 16.695], [-1.574, 3.07, 16.746], [-4.706, 3.857, 16.74], [-3.914, 8.558, 16.73], [-10.592, 7.679, 17.602], [-7.461, 6.905, 17.608], [1.943, 4.549, 17.622], [-1.199, 5.34, 17.635], [-4.328, 6.118, 17.627], [-9.166, 6.296, 17.973], [-6.032, 5.514, 17.995], [-8.377, 10.99, 17.98], [0.24, 3.935, 18.002], [-2.902, 4.732, 18.006], [-5.653, 7.78, 18.872], [-2.522, 7.002, 18.885], [-8.785, 8.564, 18.856], [-0.164, 1.506, 18.863], [-3.308, 2.295, 18.879], [1.782, 3.446, 19.754], [-6.842, 10.5, 19.746], [-1.363, 4.234, 19.77], [-4.502, 5.015, 19.776], [-7.63, 5.798, 19.758], [-10.387, 8.851, 20.624], [-7.252, 8.063, 20.635], [-1.768, 1.805, 20.635], [-0.991, 6.508, 20.657], [-4.118, 7.28, 20.661], [-8.954, 7.457, 21.002], [-5.823, 6.672, 21.025], [-0.326, 0.399, 20.997], [0.449, 5.111, 21.015], [-2.696, 5.901, 21.034], [-5.448, 8.944, 21.899], [-6.238, 4.248, 21.942], [-8.578, 9.725, 21.882], [0.046, 2.671, 21.887], [-3.104, 3.46, 21.914]]}, "structure_relaxed_in_r2scan": {"lattice_angstrom": [[3.921, 3.921, 0.0], [-11.762, 7.841, 0.0], [2.368, -0.27, 38.598]], "species": ["Ta", "Ta", "Ta", "Ta", "Ta", "B", "B", "B", "B", "B", "B", "B", "B", "B", "B", "Ta", "Ta", "Ta", "Ta", "Ta", "Ta", "Ta", "Ta", "Ta", "Ta", "Si", "Si", "Si", "Ge", "Si", "Ge", "Ge", "Ge", "Ge", "Ge", "Si", "Si", "Si", "Si", "Si", "Ge", "Ge", "Ge", "Ge", "Ge", "Si", "Si", "Si", "Si", "Si", "Ge", "Ge", "Ge", "Ge", "Ge", "Si", "Si", "Si", "Si", "Si", "Ge", "Ge", "Ge", "Ge", "Ge", "Si", "Si", "Si", "Si", "Si", "Ge", "Ge", "Ge", "Ge", "Ge", "Si", "Si", "Si", "Si", "Si", "Ge", "Ge", "Ge", "Ge", "Ge", "Si", "Si", "Si", "Si", "Si", "Ge", "Ge", "Ge", "Ge", "Ge", "Si", "Si", "Si", "Si", "Si", "Ge", "Ge", "Ge", "Ge", "Ge", "Si", "Si", "Si", "Si", "Si", "Ge", "Ge", "Ge", "Si", "Ge", "Ta", "Ta", "Ta", "Ta", "Ta", "Ta", "Ta", "Ta", "Ta", "Ta", "B", "B", "B", "B", "B", "B", "B", "B", "B", "B", "Ta", "Ta", "Ta", "Ta", "Ta", "Ta", "Ta", "Ta", "Ta", "Ta", "B", "B", "B", "B", "B", "B", "B", "B", "B", "B", "Ta", "Ta", "Ta", "Ta", "Ta", "Ta", "Ta", "Ta", "Ta", "Ta", "B", "B", "B", "B", "B", "B", "B", "B", "B", "B", "Ta", "Ta", "Ta", "Ta", "Ta"], "cartesian_positions_angstrom": [[-0.352, 4.852, -15.831], [2.772, 4.066, -15.831], [-3.507, 5.642, -15.8], [-9.783, 7.202, -15.807], [-6.657, 6.42, -15.784], [-3.933, 3.22, -14.957], [-0.764, 2.402, -14.939], [-9.413, 9.459, -14.94], [-6.294, 8.721, -14.911], [-3.179, 7.94, -14.892], [-2.435, 1.772, -14.554], [-7.982, 8.11, -14.553], [0.65, 1.025, -14.558], [-1.677, 6.473, -14.532], [-4.816, 7.251, -14.518], [-7.619, 10.373, -13.738], [-2.077, 4.051, -13.74], [1.067, 3.281, -13.749], [-5.259, 4.83, -13.7], [-4.492, 9.565, -13.563], [-0.119, 5.965, -12.894], [-6.455, 7.579, -12.831], [-9.588, 8.339, -12.858], [-0.911, 1.305, -12.803], [-3.296, 6.764, -12.799], [-3.633, 4.268, -11.705], [-0.482, 3.718, -11.668], [-6.479, 9.994, -11.513], [2.611, 2.836, -11.509], [-6.481, 5.304, -11.446], [-4.678, 8.113, -10.966], [-8.235, 7.268, -10.857], [-0.178, 1.781, -10.27], [0.044, 5.856, -10.276], [-3.63, 5.879, -10.061], [1.933, 2.082, -9.229], [-5.801, 9.822, -9.25], [-5.788, 5.753, -9.136], [-2.005, 1.933, -8.835], [-1.752, 5.884, -8.763], [-5.939, 7.817, -7.78], [-9.782, 7.877, -7.788], [1.943, 3.857, -7.578], [-5.865, 3.97, -7.537], [-1.948, 3.893, -7.491], [0.036, 0.006, -6.278], [-3.982, 7.841, -6.278], [-7.86, 7.848, -6.3], [0.021, 3.896, -6.177], [-3.921, 3.94, -6.175], [0.0, 1.96, -4.852], [-7.841, 5.881, -4.852], [-7.841, 9.802, -4.852], [0.0, 5.881, -4.852], [-3.921, 5.881, -4.852], [-5.881, 9.802, -3.465], [-1.96, 5.881, -3.465], [-5.881, 5.881, -3.465], [1.96, 1.96, -3.465], [-1.96, 1.96, -3.465], [-9.802, 7.841, -2.079], [-5.881, 3.921, -2.079], [-5.881, 7.841, -2.079], [1.96, 3.921, -2.079], [-1.96, 3.921, -2.079], [-3.921, 7.841, -0.693], [0.0, 3.921, -0.693], [-3.921, 3.921, -0.693], [-7.841, 7.841, -0.693], [0.0, 0.0, -0.693], [-7.841, 5.881, 0.693], [0.0, 5.881, 0.693], [-3.921, 5.881, 0.693], [-7.841, 9.802, 0.693], [0.0, 1.96, 0.693], [-1.96, 5.881, 2.079], [1.96, 1.96, 2.079], [-1.96, 1.96, 2.079], [-5.881, 5.881, 2.079], [-5.881, 9.802, 2.079], [-5.881, 3.921, 3.465], [1.96, 3.921, 3.465], [-1.96, 3.921, 3.465], [-5.881, 7.841, 3.465], [-9.802, 7.841, 3.465], [0.0, 3.921, 4.852], [-7.841, 7.841, 4.852], [0.0, 0.0, 4.852], [-3.921, 3.921, 4.852], [-3.921, 7.841, 4.852], [0.005, 5.903, 6.19], [-7.797, 9.801, 6.272], [-0.024, 1.949, 6.174], [-3.939, 5.88, 6.278], [-7.831, 5.873, 6.296], [-9.843, 9.795, 7.522], [-1.964, 1.989, 7.549], [-1.919, 5.94, 7.584], [-5.845, 9.807, 7.76], [-5.896, 5.838, 7.755], [1.796, 3.908, 8.828], [-1.899, 3.972, 8.87], [-9.94, 7.958, 9.033], [-5.898, 7.799, 9.194], [-5.794, 3.843, 9.183], [3.676, 3.788, 10.174], [-0.027, 3.985, 10.322], [-3.721, 4.21, 10.332], [-7.376, 6.751, 11.03], [-7.018, 9.552, 11.1], [-9.2, 8.528, 11.42], [-2.579, 7.047, 11.548], [-3.379, 2.219, 11.58], [-5.239, 7.762, 11.549], [-0.34, 1.71, 11.591], [-8.429, 10.94, 12.828], [-6.071, 5.489, 12.864], [-2.966, 4.683, 12.817], [-9.186, 6.22, 12.851], [0.152, 3.918, 12.918], [-7.228, 8.182, 13.592], [-1.028, 6.622, 13.774], [-10.404, 8.984, 13.735], [-1.81, 1.922, 13.772], [-4.112, 7.371, 13.773], [-4.538, 4.958, 14.571], [-6.91, 10.49, 14.552], [1.709, 3.419, 14.558], [-7.665, 5.704, 14.582], [-1.448, 4.2, 14.578], [-8.556, 9.79, 14.924], [-6.231, 4.359, 14.961], [-5.434, 9.022, 14.945], [-3.117, 3.57, 14.957], [0.043, 2.752, 14.98], [-8.992, 7.399, 15.812], [-5.864, 6.616, 15.832], [-0.385, 0.335, 15.826], [-2.737, 5.829, 15.85], [0.383, 5.047, 15.853], [1.583, 2.271, 16.716], [-7.041, 9.329, 16.694], [-1.572, 3.065, 16.738], [-4.705, 3.852, 16.742], [-3.915, 8.552, 16.733], [-10.602, 7.683, 17.594], [-7.471, 6.902, 17.607], [1.929, 4.55, 17.612], [-1.216, 5.341, 17.628], [-4.346, 6.12, 17.625], [-9.151, 6.278, 17.974], [-6.021, 5.494, 17.992], [-8.36, 10.97, 17.974], [0.258, 3.909, 17.994], [-2.891, 4.708, 18.001], [-5.656, 7.774, 18.872], [-2.527, 6.99, 18.884], [-8.788, 8.558, 18.858], [-0.165, 1.495, 18.86], [-3.313, 2.284, 18.876], [1.79, 3.425, 19.748], [-6.832, 10.48, 19.739], [-1.358, 4.212, 19.762], [-4.494, 4.99, 19.766], [-7.623, 5.776, 19.752], [-10.392, 8.843, 20.62], [-7.258, 8.055, 20.631], [-1.781, 1.8, 20.629], [-1.002, 6.499, 20.65], [-4.126, 7.269, 20.651], [-8.932, 7.428, 20.999], [-5.808, 6.646, 21.018], [-0.305, 0.368, 20.995], [0.468, 5.08, 21.012], [-2.681, 5.867, 21.03], [-5.442, 8.919, 21.89], [-6.239, 4.222, 21.936], [-8.573, 9.698, 21.876], [0.052, 2.641, 21.882], [-3.106, 3.435, 21.908]]}}, {"contact_face": "(110)", "contact_strains_percent": [6.7, -1.6], "area_angstrom2": 92.2, "formula": "B48Ge49Si49Ta60", "electron_barrier_eV": 0.62, "hole_barrier_eV": 0.42, "interface_energy_J_per_m2": 2.02, "k_mesh": [6, 2, 1], "largest_force_eV_per_angstrom": 0.113, "relaxation_settled": true, "thickest_mixed_layer_angstrom": 0.0, "contact_atoms": 108, "contact_atoms_over_3.6_angstrom_from_the_semiconductors": 79, "structure_from_the_learned_potential": {"lattice_angstrom": [[3.921, 3.921, 0.0], [-11.762, 11.762, 0.0], [1.967, -4.56, 36.16]], "species": ["Ta", "Ta", "Ta", "Ta", "Ta", "Ta", "B", "B", "B", "B", "B", "B", "B", "B", "B", "B", "B", "B", "Ta", "Ta", "Ta", "Ta", "Ta", "Ta", "Ta", "Ta", "Ta", "Ta", "Ta", "Ta", "Si", "Ge", "Ge", "Ge", "Ge", "Ge", "Ge", "Si", "Si", "Si", "Si", "Si", "Si", "Si", "Ge", "Ge", "Ge", "Ge", "Ge", "Ge", "Si", "Si", "Si", "Si", "Si", "Si", "Ge", "Ge", "Ge", "Ge", "Ge", "Ge", "Si", "Si", "Si", "Si", "Si", "Si", "Ge", "Ge", "Ge", "Ge", "Ge", "Ge", "Si", "Si", "Si", "Si", "Si", "Si", "Ge", "Ge", "Ge", "Ge", "Ge", "Ge", "Si", "Si", "Si", "Si", "Si", "Si", "Ge", "Ge", "Ge", "Ge", "Ge", "Ge", "Si", "Si", "Si", "Si", "Si", "Si", "Ge", "Ge", "Ge", "Ge", "Ge", "Ge", "Si", "Si", "Si", "Si", "Si", "Si", "Ge", "Ge", "Ge", "Ge", "Ge", "Si", "Si", "Si", "Ge", "Ge", "Si", "Si", "Ta", "Ta", "Ta", "Ta", "Ta", "Ta", "Ta", "Ta", "Ta", "Ta", "Ta", "Ta", "B", "B", "B", "B", "B", "B", "B", "B", "B", "B", "B", "B", "Ta", "Ta", "Ta", "Ta", "Ta", "Ta", "Ta", "Ta", "Ta", "Ta", "Ta", "Ta", "B", "B", "B", "B", "B", "B", "B", "B", "B", "B", "B", "B", "Ta", "Ta", "Ta", "Ta", "Ta", "Ta", "Ta", "Ta", "Ta", "Ta", "Ta", "Ta", "B", "B", "B", "B", "B", "B", "B", "B", "B", "B", "B", "B", "Ta", "Ta", "Ta", "Ta", "Ta", "Ta"], "cartesian_positions_angstrom": [[-10.642, 12.022, -14.857], [1.757, 4.829, -14.839], [-7.386, 11.36, -14.851], [-4.75, 6.163, -14.828], [-1.485, 5.493, -14.822], [-4.101, 10.735, -14.834], [-7.081, 13.589, -13.978], [-4.466, 8.432, -13.965], [1.366, 2.518, -13.969], [-1.205, 7.758, -13.947], [-7.769, 9.062, -13.953], [-1.85, 3.136, -13.933], [-8.795, 12.876, -13.589], [-2.89, 7.019, -13.564], [-0.326, 1.776, -13.567], [0.344, 6.356, -13.548], [-5.546, 12.232, -13.557], [-6.172, 7.683, -13.551], [3.243, 3.363, -12.839], [-3.269, 4.68, -12.785], [-5.914, 9.918, -12.763], [-2.606, 9.279, -12.728], [-9.217, 10.543, -12.701], [-0.046, 4.001, -12.669], [-4.533, 7.32, -11.885], [-10.437, 13.128, -11.901], [-7.238, 12.466, -11.881], [-7.852, 7.945, -11.858], [1.916, 5.904, -11.841], [-1.333, 6.669, -11.823], [2.108, 3.552, -10.569], [-4.487, 9.654, -10.468], [-7.267, 14.794, -10.437], [-7.335, 10.181, -10.43], [-4.186, 5.068, -10.35], [-0.132, 2.677, -10.102], [-0.094, 5.168, -10.043], [-2.605, 8.126, -10.01], [-6.165, 6.706, -10.0], [-5.563, 13.031, -9.972], [-9.073, 11.926, -9.965], [-2.215, 5.555, -8.954], [1.963, 5.605, -8.906], [-5.889, 9.881, -8.561], [-5.981, 7.706, -7.681], [-5.827, 12.04, -7.643], [-2.132, 7.583, -7.654], [-2.022, 3.679, -7.503], [2.072, 3.492, -7.572], [-9.658, 12.54, -7.636], [-7.856, 7.853, -6.234], [-7.81, 11.846, -6.277], [-0.11, 7.819, -6.255], [-4.03, 7.801, -6.261], [0.13, 0.021, -6.292], [0.036, 3.886, -6.248], [-7.841, 9.802, -4.852], [-7.841, 13.722, -4.852], [-3.921, 5.881, -4.852], [-3.921, 9.802, -4.852], [0.0, 1.96, -4.852], [0.0, 5.881, -4.852], [-5.881, 5.881, -3.465], [-5.881, 9.802, -3.465], [1.96, 5.881, -3.465], [-1.96, 5.881, -3.465], [-9.802, 9.802, -3.465], [1.96, 1.96, -3.465], [-5.881, 7.841, -2.079], [-5.881, 11.762, -2.079], [-1.96, 3.921, -2.079], [-1.96, 7.841, -2.079], [-9.802, 11.762, -2.079], [1.96, 3.921, -2.079], [0.0, 7.841, -0.693], [-3.921, 7.841, -0.693], [0.0, 0.0, -0.693], [0.0, 3.921, -0.693], [-3.921, 11.762, -0.693], [-7.841, 11.762, -0.693], [-3.921, 5.881, 0.693], [-3.921, 9.802, 0.693], [0.0, 1.96, 0.693], [0.0, 5.881, 0.693], [-7.841, 9.802, 0.693], [-7.841, 13.722, 0.693], [1.96, 5.881, 2.079], [-1.96, 5.881, 2.079], [-9.802, 9.802, 2.079], [1.96, 1.96, 2.079], [-5.881, 5.881, 2.079], [-5.881, 9.802, 2.079], [-1.96, 3.921, 3.465], [-1.96, 7.841, 3.465], [-9.802, 11.762, 3.465], [1.96, 3.921, 3.465], [-5.881, 7.841, 3.465], [-5.881, 11.762, 3.465], [0.0, 0.0, 4.852], [0.0, 3.921, 4.852], [-3.921, 11.762, 4.852], [-7.841, 11.762, 4.852], [0.0, 7.841, 4.852], [-3.921, 7.841, 4.852], [-0.14, 1.981, 6.28], [-0.126, 5.962, 6.266], [-7.699, 9.779, 6.231], [-7.853, 13.682, 6.257], [-3.784, 5.917, 6.242], [-3.964, 9.741, 6.273], [-5.764, 13.266, 7.464], [-1.882, 9.22, 7.33], [-9.922, 13.477, 7.57], [-2.145, 2.396, 7.668], [-1.931, 6.837, 7.778], [-5.866, 9.605, 7.861], [-9.713, 11.344, 8.612], [-5.329, 11.571, 9.204], [-2.476, 4.286, 9.278], [-5.528, 6.346, 9.449], [1.036, 5.008, 9.488], [-7.794, 12.175, 9.803], [-7.722, 14.502, 9.858], [-6.856, 8.444, 9.897], [-10.144, 13.899, 9.94], [-3.486, 7.713, 9.942], [-0.775, 6.985, 10.019], [-0.875, 2.408, 10.216], [-4.009, 5.336, 11.365], [-9.812, 11.37, 11.456], [-3.374, 9.973, 11.384], [2.56, 4.112, 11.485], [-0.752, 4.726, 11.41], [-6.609, 10.628, 11.444], [-4.63, 12.568, 12.171], [1.232, 6.67, 12.211], [-5.303, 7.975, 12.182], [-7.851, 13.249, 12.278], [-2.055, 7.295, 12.241], [0.613, 2.104, 12.345], [-1.762, 9.554, 13.047], [-2.419, 4.986, 13.077], [0.847, 4.36, 13.109], [-5.003, 10.204, 13.085], [-7.596, 15.48, 13.157], [-8.254, 10.86, 13.133], [-6.027, 14.065, 13.487], [-3.473, 8.834, 13.456], [-6.722, 9.466, 13.484], [-0.195, 8.165, 13.472], [2.478, 2.952, 13.53], [-0.853, 3.61, 13.507], [-3.166, 11.084, 14.343], [-6.411, 11.74, 14.364], [-3.837, 6.502, 14.344], [-0.562, 5.86, 14.366], [2.706, 5.213, 14.403], [-9.674, 12.405, 14.406], [-2.512, 3.881, 15.243], [0.771, 3.238, 15.27], [-1.862, 8.452, 15.229], [-8.37, 9.752, 15.256], [-5.117, 9.098, 15.235], [-7.705, 14.339, 15.276], [1.041, 5.481, 16.148], [0.407, 0.899, 16.162], [-2.223, 6.12, 16.128], [-4.814, 11.335, 16.13], [-5.483, 6.767, 16.121], [-8.072, 11.994, 16.153], [2.617, 4.101, 16.547], [-9.793, 11.289, 16.54], [-0.669, 4.762, 16.529], [-3.284, 9.984, 16.508], [-3.939, 5.411, 16.513], [-6.539, 10.636, 16.519], [-9.512, 13.537, 17.42], [-6.242, 12.879, 17.406], [-1.025, 2.432, 17.414], [-3.642, 7.651, 17.392], [-0.376, 7.005, 17.402], [-6.902, 8.302, 17.395], [-2.325, 5.022, 18.282], [0.946, 4.371, 18.294], [-1.674, 9.586, 18.271], [-8.199, 10.893, 18.288], [-4.937, 10.239, 18.276], [-7.544, 15.474, 18.298], [1.235, 6.619, 19.165], [0.584, 2.038, 19.175], [-2.036, 7.264, 19.158], [-4.648, 12.484, 19.155], [-5.298, 7.904, 19.152], [-7.907, 13.135, 19.17], [2.792, 5.25, 19.559], [-9.627, 12.429, 19.558], [-0.481, 5.904, 19.553], [-3.096, 11.113, 19.536], [-3.754, 6.553, 19.545], [-6.368, 11.78, 19.546], [2.427, 2.91, 20.449], [-6.079, 14.018, 20.442], [-0.837, 3.574, 20.443], [-3.464, 8.789, 20.434], [-0.192, 8.144, 20.437], [-6.729, 9.433, 20.419]]}, "structure_relaxed_in_r2scan": {"lattice_angstrom": [[3.921, 3.921, 0.0], [-11.762, 11.762, 0.0], [1.995, -4.635, 36.206]], "species": ["Ta", "Ta", "Ta", "Ta", "Ta", "Ta", "B", "B", "B", "B", "B", "B", "B", "B", "B", "B", "B", "B", "Ta", "Ta", "Ta", "Ta", "Ta", "Ta", "Ta", "Ta", "Ta", "Ta", "Ta", "Ta", "Si", "Ge", "Ge", "Ge", "Ge", "Ge", "Ge", "Si", "Si", "Si", "Si", "Si", "Si", "Si", "Ge", "Ge", "Ge", "Ge", "Ge", "Ge", "Si", "Si", "Si", "Si", "Si", "Si", "Ge", "Ge", "Ge", "Ge", "Ge", "Ge", "Si", "Si", "Si", "Si", "Si", "Si", "Ge", "Ge", "Ge", "Ge", "Ge", "Ge", "Si", "Si", "Si", "Si", "Si", "Si", "Ge", "Ge", "Ge", "Ge", "Ge", "Ge", "Si", "Si", "Si", "Si", "Si", "Si", "Ge", "Ge", "Ge", "Ge", "Ge", "Ge", "Si", "Si", "Si", "Si", "Si", "Si", "Ge", "Ge", "Ge", "Ge", "Ge", "Ge", "Si", "Si", "Si", "Si", "Si", "Si", "Ge", "Ge", "Ge", "Ge", "Ge", "Si", "Si", "Si", "Ge", "Ge", "Si", "Si", "Ta", "Ta", "Ta", "Ta", "Ta", "Ta", "Ta", "Ta", "Ta", "Ta", "Ta", "Ta", "B", "B", "B", "B", "B", "B", "B", "B", "B", "B", "B", "B", "Ta", "Ta", "Ta", "Ta", "Ta", "Ta", "Ta", "Ta", "Ta", "Ta", "Ta", "Ta", "B", "B", "B", "B", "B", "B", "B", "B", "B", "B", "B", "B", "Ta", "Ta", "Ta", "Ta", "Ta", "Ta", "Ta", "Ta", "Ta", "Ta", "Ta", "Ta", "B", "B", "B", "B", "B", "B", "B", "B", "B", "B", "B", "B", "Ta", "Ta", "Ta", "Ta", "Ta", "Ta"], "cartesian_positions_angstrom": [[-10.614, 12.06, -14.889], [1.782, 4.884, -14.874], [-7.354, 11.397, -14.865], [-4.735, 6.216, -14.865], [-1.462, 5.547, -14.874], [-4.074, 10.774, -14.843], [-7.082, 13.622, -14.022], [-4.462, 8.468, -14.002], [1.363, 2.581, -14.035], [-1.214, 7.83, -14.027], [-7.76, 9.102, -13.979], [-1.849, 3.202, -13.984], [-8.757, 12.912, -13.626], [-2.862, 7.087, -13.633], [-0.308, 1.842, -13.624], [0.396, 6.401, -13.607], [-5.502, 12.27, -13.591], [-6.124, 7.747, -13.569], [3.262, 3.421, -12.906], [-3.276, 4.754, -12.877], [-5.917, 9.992, -12.775], [-2.612, 9.352, -12.813], [-9.222, 10.597, -12.775], [-0.034, 4.072, -12.752], [-4.446, 7.348, -11.89], [-10.423, 13.161, -11.951], [-7.216, 12.507, -11.894], [-7.811, 7.977, -11.851], [1.92, 5.952, -11.85], [-1.3, 6.766, -11.906], [2.135, 3.613, -10.676], [-4.393, 9.625, -10.46], [-7.237, 14.794, -10.492], [-7.369, 10.26, -10.412], [-4.098, 5.061, -10.418], [-0.091, 2.695, -10.139], [-0.202, 5.231, -10.077], [-2.489, 8.094, -9.978], [-6.104, 6.803, -9.991], [-5.533, 12.943, -9.959], [-9.097, 12.072, -9.956], [-2.286, 5.426, -8.821], [1.908, 5.513, -8.965], [-5.856, 9.894, -8.6], [-5.966, 7.73, -7.68], [-5.803, 12.026, -7.634], [-2.116, 7.519, -7.645], [-2.01, 3.527, -7.462], [2.015, 3.49, -7.495], [-9.663, 12.578, -7.621], [-7.838, 7.853, -6.234], [-7.804, 11.84, -6.282], [-0.108, 7.799, -6.251], [-4.011, 7.804, -6.262], [0.119, 0.034, -6.292], [0.005, 3.885, -6.199], [-7.841, 9.802, -4.852], [-7.841, 13.722, -4.852], [-3.921, 5.881, -4.852], [-3.921, 9.802, -4.852], [0.0, 1.96, -4.852], [0.0, 5.881, -4.852], [-5.881, 5.881, -3.465], [-5.881, 9.802, -3.465], [1.96, 5.881, -3.465], [-1.96, 5.881, -3.465], [-9.802, 9.802, -3.465], [1.96, 1.96, -3.465], [-5.881, 7.841, -2.079], [-5.881, 11.762, -2.079], [-1.96, 3.921, -2.079], [-1.96, 7.841, -2.079], [-9.802, 11.762, -2.079], [1.96, 3.921, -2.079], [0.0, 7.841, -0.693], [-3.921, 7.841, -0.693], [0.0, 0.0, -0.693], [0.0, 3.921, -0.693], [-3.921, 11.762, -0.693], [-7.841, 11.762, -0.693], [-3.921, 5.881, 0.693], [-3.921, 9.802, 0.693], [0.0, 1.96, 0.693], [0.0, 5.881, 0.693], [-7.841, 9.802, 0.693], [-7.841, 13.722, 0.693], [1.96, 5.881, 2.079], [-1.96, 5.881, 2.079], [-9.802, 9.802, 2.079], [1.96, 1.96, 2.079], [-5.881, 5.881, 2.079], [-5.881, 9.802, 2.079], [-1.96, 3.921, 3.465], [-1.96, 7.841, 3.465], [-9.802, 11.762, 3.465], [1.96, 3.921, 3.465], [-5.881, 7.841, 3.465], [-5.881, 11.762, 3.465], [0.0, 0.0, 4.852], [0.0, 3.921, 4.852], [-3.921, 11.762, 4.852], [-7.841, 11.762, 4.852], [0.0, 7.841, 4.852], [-3.921, 7.841, 4.852], [-0.142, 1.984, 6.271], [-0.146, 5.951, 6.225], [-7.735, 9.774, 6.258], [-7.842, 13.691, 6.268], [-3.808, 5.915, 6.243], [-3.981, 9.744, 6.254], [-5.785, 13.281, 7.544], [-1.911, 9.184, 7.29], [-9.924, 13.467, 7.546], [-2.176, 2.404, 7.602], [-1.931, 6.794, 7.694], [-5.863, 9.627, 7.863], [-9.714, 11.387, 8.672], [-5.226, 11.545, 9.252], [-2.498, 4.287, 9.23], [-5.568, 6.27, 9.413], [1.083, 5.019, 9.488], [-7.734, 12.147, 9.83], [-7.719, 14.483, 9.925], [-6.794, 8.436, 9.888], [-10.199, 13.987, 9.889], [-3.554, 7.748, 9.996], [-0.841, 6.946, 9.958], [-0.869, 2.436, 10.27], [-4.01, 5.322, 11.321], [-9.78, 11.378, 11.474], [-3.355, 9.989, 11.384], [2.558, 4.108, 11.499], [-0.77, 4.735, 11.412], [-6.559, 10.61, 11.466], [-4.578, 12.541, 12.24], [1.264, 6.652, 12.287], [-5.275, 7.969, 12.252], [-7.794, 13.211, 12.334], [-2.027, 7.275, 12.27], [0.662, 2.069, 12.374], [-1.752, 9.55, 13.064], [-2.438, 4.994, 13.089], [0.832, 4.355, 13.124], [-4.983, 10.199, 13.123], [-7.582, 15.469, 13.182], [-8.219, 10.858, 13.155], [-5.968, 14.056, 13.516], [-3.434, 8.842, 13.487], [-6.672, 9.474, 13.53], [-0.168, 8.172, 13.488], [2.541, 2.922, 13.554], [-0.804, 3.593, 13.536], [-3.135, 11.087, 14.354], [-6.376, 11.74, 14.384], [-3.818, 6.503, 14.349], [-0.558, 5.858, 14.378], [2.719, 5.21, 14.398], [-9.651, 12.396, 14.416], [-2.483, 3.871, 15.279], [0.805, 3.219, 15.306], [-1.825, 8.439, 15.266], [-8.317, 9.736, 15.299], [-5.072, 9.088, 15.279], [-7.665, 14.324, 15.318], [1.038, 5.482, 16.147], [0.409, 0.9, 16.163], [-2.221, 6.122, 16.136], [-4.792, 11.329, 16.15], [-5.466, 6.761, 16.136], [-8.052, 11.985, 16.163], [2.672, 4.084, 16.563], [-9.723, 11.264, 16.564], [-0.62, 4.744, 16.548], [-3.222, 9.972, 16.534], [-3.89, 5.398, 16.535], [-6.473, 10.618, 16.549], [-9.485, 13.526, 17.408], [-6.209, 12.873, 17.403], [-1.005, 2.424, 17.399], [-3.615, 7.644, 17.394], [-0.357, 6.995, 17.396], [-6.873, 8.295, 17.399], [-2.285, 5.001, 18.312], [0.99, 4.349, 18.315], [-1.625, 9.563, 18.307], [-8.144, 10.872, 18.317], [-4.881, 10.214, 18.311], [-7.497, 15.453, 18.318], [1.241, 6.608, 19.161], [0.596, 2.031, 19.16], [-2.019, 7.244, 19.168], [-4.634, 12.48, 19.156], [-5.278, 7.886, 19.164], [-7.894, 13.129, 19.161], [2.85, 5.226, 19.564], [-9.563, 12.404, 19.566], [-0.428, 5.885, 19.564], [-3.024, 11.084, 19.561], [-3.69, 6.523, 19.567], [-6.302, 11.755, 19.56], [2.46, 2.896, 20.418], [-6.045, 14.004, 20.415], [-0.814, 3.559, 20.412], [-3.425, 8.762, 20.427], [-0.162, 8.127, 20.437], [-6.696, 9.414, 20.408]]}}], "notes_on_the_results": {"notes": ["the search could add or remove atoms at the chemical potentials given, as if from a reservoir, and the interface energy includes what that gained; had the two crystals been their only source, with pure elements left over, the same cells would give 2.83 J/m², or less if those elements reacted in turn"]}, "run_times": ["structure search with the learned potential PET-MAD, 6 runs (176 to 217 atoms): 813 to 1,096 s each on 16 vCPUs (AMD EPYC).", "r²SCAN relaxation in our DFT code, 3 runs (180 to 212 atoms): 298 to 586 s each on 16 vCPUs (AMD EPYC, Intel Xeon).", "r²SCAN single point in our DFT code (212 atoms): 737 s on 16 vCPUs (AMD EPYC).", "r²SCAN single point in our DFT code (180 atoms): 231 s on 16 vCPUs (AMD EPYC).", "r²SCAN single point in our DFT code (206 atoms): 175 s on 60 vCPUs (AMD EPYC)."]}